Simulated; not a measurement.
{"formula": "SrRh2Ge2", "space_group": "I4/mmm", "property": "dilute substitutional solute", "of": {"solute": "Cu"}, "method": {"name": "r²SCAN supercell, relaxed in a fixed cell and corrected for its strain", "program": "dft", "known_error": "In pure non-magnetic metals, plain r²SCAN missed 22 measured heats of solution by 0.13 eV on average and up to 0.5, 32 changes of volume by 0.6 Å³ and up to 3.8, with transition metals' the worst, and 18 bindings with a vacancy by 0.07 eV and up to 0.2, and all three heats at saturation were 0.3 to 0.7 eV too high; no compound was checked."}, "notes": ["One atom of Cu took the place of one of Ge or Rh or Sr in a supercell of 50 atoms that repeats every 9.4 Å, and the atoms were relaxed in the fixed cell. Each of three unlike sites was calculated."], "caution": "Some of these results are doubtful; see the notes after them.", "values": {"replaces": "Ge", "heat_of_solution_from_its_element_eV": 0.1, "chemical_potential_of_the_replaced_atom_for_that_heat_from_its_element_eV": -1.63, "heat_of_solution_at_saturation_eV": 0.15, "change_of_volume_Å3_per_solute_atom": -1.0}, "structure": {"cell": {"a": 4.19, "c": 10.864}, "sites": [["Sr", "2a", 0, 0, 0], ["Rh", "4d", 0, 0.5, 0.25], ["Ge", "4e", 0, 0, 0.3664]], "relaxed_in": "r²SCAN", "starting_structure": "a calculated one from the Materials Project"}, "ground_state": {"method": "r²SCAN", "program": "dft", "energy_above_hull_meV_per_atom": 0, "magnetic_order": "none"}, "notes_on_the_results": {"notes": ["Its heat of solution on Ge is 0.10 eV, counted from fcc Cu (space group Fm-3m). That is for the growth of the host that favours the solute most, with a chemical potential, counted from the element at 0 K, of −1.63 eV for Ge, in equilibrium with solid SrRh₂Ge (structure by analogy). The heat would be 0.51 eV on Rh and 1.59 eV on Sr, in the growth that favours each. So those differences needn't be site preferences. The Cu prefers the site of Ge to that of Rh by 1.35 eV where the host is grown poorest in Ge, the site of Rh to that of Ge by 0.95 eV where it is poorest in Rh, and the site of Rh to that of Sr by 0.93 eV where it is poorest in Sr. At saturation the heat on Ge is 0.15 eV, with chemical potentials, counted from the elements at 0 K, of −0.05 eV for Cu and −1.63 eV for Ge, in equilibrium with solid SrRhCu₄ from our own calculations, solid SrRh₂Ge (structure by analogy) and solid SrRh₃Ge₂ from our own calculations. That heat depends on how stable solid SrRhCu₄, solid SrRh₂Ge and solid SrRh₃Ge₂ really are, for which only a predicted structure was used. The higher the heat at saturation, the less dissolves.", "With the Cu on Ge, relaxing moves the nearest atoms: 4 Rh by 0.02 Å inwards; 1 Ge by 0.09 Å inwards. The Cu ends 0.30 Å off the site, and as nearest neighbours has 1 Ge at 2.51 Å and 4 Rh at 2.60 Å. By the cell's stress and the host's bulk modulus, each atom of Cu would shrink the crystal by 1.0 Å³, or 5% of a mean atom's volume. The Cu has next to no moment.", "On Rh the Cu would change the volume by +0.7 Å³, and has 4 Ge at 2.45 Å. On Sr it would change the volume by −6.0 Å³, ends 1.27 Å off the site, and has 4 Ge at 2.63 Å, 2 Rh at 2.77 Å and 1 Sr at 3.02 Å.", "No site between the atoms was calculated. Each cell was relaxed again after the Cu had been pushed 0.3 Å off its place, so that no symmetry could hold it. That lowered the cell's energy by 0.45 eV for the lone Cu on Sr, and the results above are for that form. A lower form may still have been missed. Zero-point motion and the entropy of vibrations are left out."]}, "run_times": {"this_property": ["Choice of a supercell: 2 s on 16 vCPUs (Intel Xeon).", "r²SCAN single point, 11 runs: from 27 s (5 atoms, 1,680 k-points) to 4.7 min (50 atoms, 168 k-points) on 16 vCPUs, summing to 23 min.", "r²SCAN relaxation in a fixed cell, 10 runs (50 atoms, 18 k-points): from 29 s (4 steps) to 90 s (8 steps) on 16 vCPUs, summing to 8.8 min.", "Together these used 8.4 vCPU-hours.", "Its runs, timed or not, include those on the perfect crystal, but not any shared ones behind its elements' energies and its competing phases."]}}